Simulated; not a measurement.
{"formula": "Zr4MoNi", "space_group": "F-43m", "property": "relaxed structure and formation energy", "method": {"name": "r²SCAN", "program": "dft", "known_error": "On alloys and other crystals with few anions or none in our tests, it missed measured formation enthalpies by 0.05 eV per atom and volumes by 1.5% on average. Its competing phases and elements may have used any of our builds. Put on one zero, their energies agreed within 0.13 meV per atom in nine of ten, but about one magnetic run in fifty ended in another state."}, "notes": ["A learned potential took the relaxation's first steps, and DFT finished it. No distortion of lower symmetry was looked for, except any that an order of spins or orbitals brings, so the crystal may be unstable against one.", "The hull is built from a list of measured and predicted phases of these elements, in the same method. Most of those were relaxed by a learned potential and then loosely by DFT, which in a few left the potential's cell as it was.", "In our tests the cohesive energies of 22 transition metals missed by 0.4 eV per atom on average, and a compound carries its elements' errors in proportion.", "The states at the Fermi level are averaged over about 0.1 eV.", "A label such as Zr1 counts that element's sites, in the structure's order.", "The formation energy is relative to ω-Zr (lower in r²SCAN than its usual form), bcc Mo and ferromagnetic fcc Ni.", "Our list of phases has no other structure of this formula, so none was compared.", "The relaxed crystal is itself among the listed phases, one from the Materials Project."], "values": {"formation_energy_eV_per_atom": -0.19, "energy_above_hull_meV_per_atom": 0, "cohesive_energy_eV_per_atom": 5.7, "band_gap_eV": 0.0, "states_at_fermi_level_per_eV_per_atom": 0.8, "unenhanced_sommerfeld_coefficient_mJ_per_K2_per_mol_of_atoms": 1.88, "density_g_per_cm3": 7.23, "volume_Å3_per_atom": 19.88, "magnetic_order": "none", "dimensions_of_bonding": 3, "is_polar": false, "nearest_neighbours_Å": {"Zr–Ni": 2.59, "Mo–Mo": 2.88, "Zr–Mo": 2.95}, "neighbours": {"Zr1": "3 Ni at 2.61 Å, 3 Mo at 3.09 Å and 6 Zr at 3.19 Å", "Zr2": "2 Mo at 2.95 Å, 10 Zr (2 at 3.19, 4 at 3.25 and 4 at 3.26 Å) and 2 Ni at 3.19 Å", "Zr3": "2 Ni at 2.59 Å (145° apart), 2 Mo at 3.03 Å and 10 Zr (2 at 3.19, 4 at 3.26 and 4 at 3.56 Å)", "Mo": "3 Mo at 2.88 Å and 9 Zr (3 at 2.95, 3 at 3.03 and 3 at 3.09 Å) [icosahedron]", "Ni": "9 Zr (3 at 2.59, 3 at 2.61 and 3 at 3.19 Å)"}, "shortest_distances_of_other_pairs_Å": {"Ni–Ni": 3.83}, "lowest_mixture_of_other_formulas": [{"formula": "Zr9Mo4Ni", "space_group": "P6_3/mmc", "share_of_atoms": 0.583, "formation_energy_eV_per_atom": -0.128, "structure_is_from": "the Materials Project"}, {"formula": "Zr2Ni", "space_group": "I4/mcm", "share_of_atoms": 0.375, "formation_energy_eV_per_atom": -0.305, "structure_is_from": "the Materials Project"}, {"formula": "Zr", "share_of_atoms": 0.042}], "energy_above_that_mixture_meV_per_atom": -1}, "structure": {"cell": {"a": 12.405}, "sites": [["Zr", "16e", 0.1012, 0.1012, 0.1012], ["Zr", "24f", 0.315, 0, 0], ["Zr", "24g", 0.5472, 0.25, 0.25], ["Mo", "16e", 0.3321, 0.3321, 0.3321], ["Ni", "16e", 0.8908, 0.8908, 0.8908]], "relaxed_in": "r²SCAN", "before_relaxation": {"source": "a calculated one from the Materials Project", "space_group": "F-43m", "cell": {"a": 12.466}, "sites": [["Zr", "16e", 0.1029, 0.1029, 0.1029], ["Zr", "24f", 0.3153, 0, 0], ["Zr", "24g", 0.5485, 0.25, 0.25], ["Mo", "16e", 0.3325, 0.3325, 0.3325], ["Ni", "16e", 0.8919, 0.8919, 0.8919]]}}, "notes_on_the_results": {"notes": ["No lower state came from starting with parallel or opposed spins."]}, "run_times": {"relaxation_and_ground_state": ["The learned potential PET-OMat, first guess at the structure, which DFT may not use (24 atoms): 8 s on 4 vCPUs (AMD EPYC).", "r²SCAN single point, 6 runs (24 atoms): from 30 s (4×4×4 k-mesh, light settings) to 69 s (4×4×4 k-mesh, spin-polarised, light settings) on 4 vCPUs (Intel Xeon), summing to 5.6 min.", "r²SCAN single point, 3 runs (spin-polarised, light settings): from 29 s (24 atoms, 4×4×4 k-mesh) to 60 s (48 atoms, 32 k-points) on 16 vCPUs, summing to 2.0 min.", "r²SCAN relaxation (24 atoms, 5×5×5 k-mesh, 5 steps): 41 s on 16 vCPUs (Intel Xeon).", "r²SCAN single point with band energies (24 atoms, 5×5×5 k-mesh, bands at 32 k-points): 37 s on 16 vCPUs (Intel Xeon).", "Together these used 76 vCPU-minutes."]}}